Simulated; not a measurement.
{"formula": "Sc6CoGa2", "space_group": "P-62m", "property": "electric field gradients and quadrupole couplings", "method": {"name": "r²SCAN", "program": "dft", "known_error": "In our tests on 74 crystals, none a known magnet or with a U, 83 quadrupole couplings lay typically 10% from the measured ones, but small ones can be far off, and in four salts with nearly degenerate d orbitals Fe's Mössbauer splittings were mostly 1.6 to 3 times too large."}, "notes": ["The gradients are for atoms at rest. Vzz is the tensor's principal value of largest size. A coupling is the size of eQVzz/h, for the isotope's tabulated quadrupole moment Q (Stone, IAEA, INDC(NDS)-0833, 2021). A site's number counts its element's sites in the structure's order.", "The gradients are those of the magnetic state, whose order, uneven filling of the orbitals or slight distortion can give a site a gradient or an asymmetry that the structure's symmetry forbids. Where it makes a site's atoms differ, the largest is given. An NQR line leaves out the hyperfine field of that order, which would split it.", "The remaining notes are on the crystal's structure and ground state.", "r²SCAN puts the magnetic metals Cr, Fe and Co too low in energy beside many of their compounds, so one that has been made can seem unstable, most of all where that element is among its competing phases.", "r²SCAN can give a metal moments that are too large, or that the real one lacks, and can choose the wrong order."], "caution": "Some of these results are doubtful; see the notes after them.", "values": {"sites": {"Sc1": {"Vzz_1e21_V_per_m2": -1.78, "asymmetry": 0.4, "isotope": "45Sc", "quadrupole_coupling_size_MHz": 9.47, "highest_NQR_line_MHz": 1.99}, "Sc2": {"Vzz_1e21_V_per_m2": 1.17, "asymmetry": 0.55, "isotope": "45Sc", "quadrupole_coupling_size_MHz": 6.24, "highest_NQR_line_MHz": 1.29}, "Co": {"Vzz_1e21_V_per_m2": 9.82, "asymmetry": 0.0, "isotope": "59Co", "quadrupole_coupling_size_MHz": 99.8, "highest_NQR_line_MHz": 21.4}, "Ga": {"Vzz_1e21_V_per_m2": 11.0, "asymmetry": 0.0, "Vzz_axis": "along c", "isotope": "69Ga", "quadrupole_coupling_size_MHz": 45.4, "highest_NQR_line_MHz": 22.7}}}, "structure": {"cell": {"a": 7.861, "c": 3.426}, "sites": [["Sc", "3f", 0.3974, 0, 0], ["Sc", "3g", 0.7514, 0, 0.5], ["Co", "1a", 0, 0, 0], ["Ga", "2d", "1/3", "2/3", 0.5]], "relaxed_in": "r²SCAN", "starting_structure": "a calculated one from the Alexandria database"}, "ground_state": {"method": "r²SCAN", "program": "dft", "energy_above_hull_meV_per_atom": 53, "magnetic_order": "ferromagnetic"}, "notes_on_the_results": {"notes": ["By Löwdin's projections, Ga's p orbital along the axis of Vzz holds 0.76 electrons, and the two across it 1.08 each on average. These counts move charge from anions to cations, so they compare only between sites with like neighbours, and to about 0.03 electron. In our tests such counts followed large changes of a gradient, but not always those of about 10%.", "At Sc1, Sc2 and Co, a coarser mesh of k-points may change the gradient by up to a quarter, or by 0.04 × 10²¹ V/m² where it is small."]}, "run_times": {"this_property": ["r²SCAN single point with electric field gradients, 2 runs (9 atoms, spin-polarised): 4.9 min (1,216 k-points) and 13 min (2,904 k-points) on 16 vCPUs (AMD EPYC).", "r²SCAN single point (9 atoms, 735 k-points, spin-polarised): 3.6 min on 16 vCPUs (AMD EPYC).", "Together these used 5.8 vCPU-hours."]}}